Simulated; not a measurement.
{"formula": "LaUCl6", "space_group": "P-6", "property": "magnetic ordering temperature, exchange couplings and magnons", "method": {"name": "r²SCAN+U (U = 1 eV on uranium) fit to collinear orders' energies, with a classical Monte Carlo", "program": "The DFT code and UppASD 6.0.2", "known_error": "Our tests had too few crystals with such spins to give its error."}, "notes": ["These values belong to the calculated collinear order, which may well not be the real one, and another order would have others.", "The couplings are from the energies of collinear orders, with the relaxed crystal held. 14 runs were made, in cells of up to 32 atoms. The k-meshes have 12 to 27 points. The order's distortion, which is averaged out of the structure, is left out of these runs too. It lowers the calculated order, so the model can understate that order's stability and its ordering temperature.", "The Curie–Weiss temperature is much rougher than an ordering temperature, and can have the wrong sign where couplings compete.", "With the same couplings, quantum spins S would have mean-field and Curie–Weiss temperatures (S + 1)/S times as large as these classical ones.", "With a U the couplings and magnons may still be too strong. Classical spins order too low, which can hide that in the temperature.", "The remaining notes are on the crystal's structure and ground state.", "The ground state's moments on uranium are the spins alone, without the orbital moments that spin–orbit coupling brings. The real moments on uranium, and their order, may be quite different, or they may vanish.", "In our tests on UO₂, CeO₂ and CeF₃, the gap in r²SCAN+U was about 1 to 3 eV too narrow (against the measured gaps in Chen and Kaltsoyannis, J. Phys. Chem. C 126, 11426, 2022; Lukens et al., Chemical Science, 2023; and Itoh et al., Journal of Luminescence, 2009).", "With spin–orbit coupling a gap in r²SCAN+U is usually too narrow, so it needn't be nearer the real one than the gap without.", "r²SCAN+U can choose the wrong magnetic order, or give one to a crystal that really has none."], "caution": "Some of these results are doubtful; see the notes after them.", "structure": {"cell": {"a": 7.531, "c": 4.356}, "sites": [["La", "1a", 0, 0, 0], ["U", "1d", "1/3", "2/3", 0.5], ["Cl", "3j", 0.0571, 0.4211, 0], ["Cl", "3k", 0.2777, 0.2489, 0.5]], "relaxed_in": "r²SCAN+U (U = 1 eV on uranium)", "starting_structure": "a calculated one from the Open Quantum Materials Database"}, "values": {"neel_temperature_K": null}, "ground_state": {"method": "r²SCAN+U", "program": "dft", "energy_above_hull_meV_per_atom": 0, "magnetic_order": "antiferromagnetic"}, "notes_on_the_results": {"notes": ["Because of the f moments of U, none of the figures below is given as a value.", "They are fitted to E = −Σ J e·e over pairs of unit vectors, so a positive J favours parallel spins. There are 4 couplings, out to 8.7 Å, which take in those of longer bonds. The fit misses the energies by 0.00 meV per spin, where those energies span 2.2 meV per spin. The spins are U 3.0 μB, by the orders' net moments. Spin–orbit coupling is left out, and the functional describes the f moments of U badly, so what follows may be far from the truth.", "The chief couplings in meV, each with the first atom's number of such neighbours and how their spins lie: U–U −1.10 (2 at 4.36 Å, opposed), 0.00 (6 at 7.53 Å, 67% opposed), −0.01 (2 at 8.70 Å, parallel), +0.01 (12 at 8.70 Å, 33% opposed).", "All of one atom's couplings add up to: U +2.21 meV. In such a sum each counts as positive where it favours this order. In the model, parallel spins lie 2.2 meV per spin above this order, with the structure held.", "Cooled in UppASD, the model ends in a spiral or canted state, 0.01 meV per spin below this order. That gain is 0.5% of the cooled state's energy. In that state the U–U pairs at 8.70 Å that are opposed in this order have a mean cosine of +0.50, and the U–U pairs at 8.70 Å that are parallel in this order have a mean cosine of +0.60.", "In a classical Monte Carlo (UppASD) the cooled state orders at 1.3 K, against 8.6 K in mean field. That state isn't the collinear order that was calculated. Its couplings of over a twentieth of the strongest join the spins only into chains. The Monte Carlo's figure then rests on what little holds the order together, and on the shape of the sample that was simulated, so it isn't given as a value. Whether and where the real crystal orders would also depend on quantum fluctuations and on the anisotropy, which is left out. The Curie–Weiss temperature is −8.4 K for these classical spins.", "The remaining notes are on the crystal's structure and ground state.", "An order of the f orbitals strains the crystal by up to 0.4% and shifts atoms by up to 0.02 Å, which is averaged out in the structure that is given."]}, "run_times": {"this_property": ["r²SCAN+U single point, 6 runs (16 atoms, spin-polarised): from 68 s to 2.5 min (both of those: 24 k-points) on 4 vCPUs (Intel Xeon), summing to 11 min.", "r²SCAN+U single point, 8 runs (32 atoms, spin-polarised): from 39 s (15 k-points) to 3.0 min (18 k-points) on 16 vCPUs, summing to 12 min.", "UppASD, classical Heisenberg Monte Carlo temperature scan with the model's ground state (2 spins and 22 couplings per cell, supercells of some thousands of spins): 25 s on 16 vCPUs (AMD EPYC).", "Together these used 3.9 vCPU-hours."]}}